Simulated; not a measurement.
{"formula": "Fe2Co", "space_group": "Cmmm", "property": "magnetic ground state among collinear orders", "method": {"name": "r²SCAN", "program": "dft", "known_error": "On metals of V to Ni other than oxides and halides in our tests, it told rightly whether a magnet has a net moment or is an antiferromagnet in 82 of 96, made strong magnets' net moments 14% too large on average, and gave moments to 13 of 22 that have no magnetic order. Its competing phases and elements may have used one too. Put on one zero, their energies agreed within 0.13 meV per atom in nine of ten, but about one magnetic run in fifty ended in another state."}, "notes": ["The moments are spins alone, and a site's is that within a sphere whose radius is about 0.4 of its atom's shortest bond.", "A label such as Fe1 counts that element's sites, in the structure's order.", "Moments that are too large can reverse the polarisation's sign, as they do in iron.", "r²SCAN puts the magnetic metals Cr, Fe and Co too low in energy beside many of their compounds, so one that has been made can seem unstable, most of all where that element is among its competing phases.", "In our tests r²SCAN made most magnetic metals' net moments too large, a few by over half. A weak moment can be several times too large, and even a large one may not be real."], "caution": "Some of these results are doubtful; see the notes after them.", "structure": {"cell": {"a": 4.015, "b": 8.528, "c": 4.013}, "sites": [["Fe", "2a", 0, 0, 0], ["Fe", "2c", 0.5, 0, 0.5], ["Fe", "4i", 0, 0.3308, 0], ["Co", "4j", 0, 0.167, 0.5]], "relaxed_in": "r²SCAN", "starting_structure": "a calculated one from the Alexandria database"}, "values": {"magnetic_order": "ferromagnetic", "kind_of_order_is_decided_in_this_method": true, "net_moment_μB_per_formula_unit": 7.3, "magnetisation_T": 2.48, "site_moments_μB": {"Fe1": 2.93, "Fe2": 2.87, "Fe3": 2.79, "Co": 2.01}, "spin_polarisation_at_fermi_level_percent": -26, "list_of_orders": [{"order": "parallel spins", "energy_meV_per_magnetic_atom": 0}, {"order": "spins opposed in half of the Fe3–Fe3 pairs at 2.44 Å, none of the Co–Fe3 pairs at 2.44 Å, none of the Co–Fe1 pairs at 2.46 Å and half of the Co–Fe2 pairs at 2.46 Å", "energy_meV_per_magnetic_atom": 243}, {"order": "spins opposed in none of the Fe3–Fe3 pairs at 2.44 Å, half of the Co–Fe3 pairs at 2.44 Å, half of the Co–Fe1 pairs at 2.46 Å and none of the Co–Fe2 pairs at 2.46 Å", "energy_meV_per_magnetic_atom": 247}, {"order": "spins opposed in all of the Fe3–Fe3 pairs at 2.44 Å, all of the Co–Fe3 pairs at 2.44 Å, none of the Co–Fe1 pairs at 2.46 Å and none of the Co–Fe2 pairs at 2.46 Å", "energy_meV_per_magnetic_atom": 300}]}, "measured": ["Measured on Fe2Co (phase not stated): saturation magnetisation 2.43 T (298 K, saturation induction, approximate composition)."], "ground_state": {"method": "r²SCAN", "program": "dft", "energy_above_hull_meV_per_atom": 39}, "notes_on_the_results": {"notes": ["By their coarse meshes of k-points, the list's energies can be several meV off.", "The polarisation is averaged over about 0.1 eV, and is negative since it favours the minority spin.", "Another structure of this formula, one from Alexandria in space group Cmmm too but with its atoms arranged differently, lies 37 meV per atom below the crystal.", "This is the lowest state found from 30 collinear starts. The list's distances and energies, per Fe or Co atom, are from rougher runs with fewer k-points, on the structure relaxed from parallel spins. With the two compared states relaxed and with the full k-points, the best other state lies 231 meV per Fe or Co atom higher. The list leaves out further states, from +287 up."]}}